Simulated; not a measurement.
{"formula": "CsTi2Cl7", "space_group": "P2_1/m", "property": "effective masses", "method": {"name": "r²SCAN+U+rVV10 without spin–orbit coupling or phonons, as the bare bands' conductivity masses, averaged over each edge's carriers at 300 K", "program": "The DFT code and BoltzTraP2 26.3.1"}, "notes": ["A carrier's mass is the harmonic mean over directions.", "The distance to the next band is the least at one k-point, among the states within 0.1 eV of the edge.", "The moments are held in their order, which a real crystal may have lost at 300 K. Another order, even of nearly the same energy, can halve or double a heavy mass.", "Values are capped at 50 mₑ. A heavier mass is only rough, and the interpolation's noise can make it far too light.", "These masses can depend strongly on the U, and with the same U two codes differed by a quarter in one of our tests. Real carriers in such a crystal may hop as small polarons, which are left out.", "Coordinates of k are in the reciprocal axes of the conventional cell.", "The remaining notes are on the crystal's structure and ground state.", "In our tests on five chlorides and bromides, the gap in r²SCAN with a U was up to 1.5 eV too narrow.", "r²SCAN+U+rVV10 can choose the wrong magnetic order, or give one to a crystal that really has none.", "A U can give moments to a compound with one d electron that really has none, as it does the metal SrVO₃, and VO₂, whose ions really pair."], "caution": "Some of these results are doubtful; see the notes after them.", "structure": {"cell": {"a": 6.27, "b": 11.711, "c": 7.209, "beta": 90.96}, "sites": [["Cs", "2e", 0.0585, 0.25, 0.3627], ["Ti", "4f", 0.4054, 0.1102, 0.8546], ["Cl", "2e", 0.1062, 0.25, 0.8644], ["Cl", "2e", 0.5621, 0.25, 0.6363], ["Cl", "2e", 0.5544, 0.25, 0.0891], ["Cl", "4f", 0.2503, 0.004, 0.6264], ["Cl", "4f", 0.2647, 0.5006, 0.1132]], "relaxed_in": "r²SCAN+U+rVV10 (U = 1.4 eV on Ti)", "starting_structure": "a calculated one from the Materials Project"}, "values": {"electron_mass_mₑ": 20, "electron_masses_by_direction_mₑ": {"along c": 7.8, "along a": "over 50", "along b": "over 50"}, "electron_density_of_states_mass_mₑ": 11, "effective_density_of_conduction_states_at_300_K_per_cm3": 9.6e+20, "conduction_bottom_at": "zone-boundary point k = (0.5, 0.5, 0)", "distance_to_the_next_conduction_band_of_its_spin_eV": 0.11, "hole_mass_mₑ": "over 50", "hole_masses_by_direction_mₑ": {"along b": 46, "at 3° from a": "over 50", "at 3° from the normal to the ab plane": "over 50"}, "hole_density_of_states_mass_mₑ": 26, "effective_density_of_valence_states_at_300_K_per_cm3": 3.3e+21, "valence_top_at": "zone-boundary point k = (0, 0, 0.5)", "distance_to_the_next_valence_band_of_its_spin_eV": 0.01}, "ground_state": {"method": "r²SCAN+U+rVV10", "program": "dft", "energy_above_hull_meV_per_atom": 7, "magnetic_order": "antiferromagnetic"}, "notes_on_the_results": {"notes": ["Electrons, whose edge lies at the zone-boundary point k = (0.5, 0.5, 0): 7.84 mₑ along c, 65 along a and 160 along b, with a harmonic mean of 20.1. Their density-of-states mass, with all bands and valleys, is 11.4 mₑ. At the edge's own wavevector, the next band of its spin lies 0.18 eV higher. Among the states within 0.1 eV of the edge, that vertical distance falls to about 0.11 eV.", "Holes, whose edge lies at the zone-boundary point k = (0, 0, 0.5): 45.9 mₑ along b, 200 at 3° from a and 1900 at 3° from the normal to the ab plane, with a harmonic mean of 110. Their density-of-states mass, with all bands and valleys, is 26.0 mₑ. At the edge's own wavevector, the next band of its spin lies 0.04 eV lower. Among the states within 0.1 eV of the edge, that vertical distance falls to about 0.01 eV.", "HSE06 puts the conduction bottom at Γ, so the electrons' masses may differ from these.", "HSE06 puts the valence top at Γ, so the holes' masses may differ from these.", "The remaining notes are on the crystal's structure and ground state.", "The crystal lies 7 meV per atom above another structure of this formula, a measured one (COD 1540763) in space group P2/c."], "on_the_method": {"known_error": "We have no test on magnets or on bands as narrow as its electrons' and holes', whose masses depend strongly on the functional and the U, and whose real carriers often hop as small polarons."}}, "run_times": {"this_property": ["r²SCAN+U+rVV10 single point with band energies, 4 runs (20 atoms, 72 k-points, spin-polarised): from 52 s (bands at 38 k-points) to 4.8 min (bands at 320 k-points) on 16 vCPUs (AMD EPYC), summing to 11 min.", "BoltzTraP2, band interpolation and Boltzmann transport (20 atoms, 12 bands, 65 irreducible k-points): 5 s on 4 vCPUs (Intel Xeon).", "Together these used 2.9 vCPU-hours."]}}